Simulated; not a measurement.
{"formula": "Fe3Ga2", "space_group": "R-3m", "property": "plasma frequency and Fermi velocity", "method": {"name": "r²SCAN", "program": "The DFT code and BoltzTraP2 26.3.1", "known_error": "In our tests on 28 metals, its plasma frequencies missed the measured ones by 13% in the median and were mostly too high, most of all in the magnets Fe and FeSn, at 1.7 and 2.6 times the measured."}, "notes": ["BoltzTraP2 interpolated the bands from 1175 irreducible k-points. The sums over the Fermi surface are at 300 K, without spin–orbit coupling. The plasma frequency is Drude's, unscreened. All electrons are taken to have one mean free path λ, which isn't calculated. Correlations that make electrons heavier are left out.", "These are the figures of the magnetic order that is given, and can change much with that order.", "The remaining notes are on the crystal's structure and ground state.", "r²SCAN puts the magnetic metals Cr, Fe and Co too low in energy beside many of their compounds, so one that has been made can seem unstable, most of all where that element is among its competing phases.", "r²SCAN can give a metal moments that are too large, or that the real one lacks, and can choose the wrong order."], "values": {"plasma_frequency_eV": 3.9, "rms_fermi_velocity_1e5_m_per_s": 4.12, "resistivity_times_mean_free_path_1e-16_ohm_m2": 15.9, "lowest_plasma_frequency_eV": 3.6, "highest_plasma_frequency_eV": 4.46, "resistivity_times_mean_free_path_along_best_axis_1e-16_ohm_m2": 13.0, "resistivity_times_mean_free_path_along_worst_axis_1e-16_ohm_m2": 18.0, "spin_polarisation_of_current_percent": 54}, "structure": {"cell": {"a": 5.002, "c": 18.969}, "sites": [["Fe", "18h", 0.1651, 0.8349, 0.4435], ["Ga", "6c", 0, 0, 0.1039], ["Ga", "6c", 0, 0, 0.3317]], "relaxed_in": "r²SCAN", "starting_structure": "a calculated one, made by putting other elements into a structure from the Materials Project or the Crystallography Open Database and relaxing it with the learned potential PET-OMat"}, "ground_state": {"method": "r²SCAN", "program": "dft", "energy_above_hull_meV_per_atom": 64, "magnetic_order": "ferromagnetic"}, "notes_on_the_results": {"notes": ["The plasma frequency is 3.60 eV in the ab plane and 4.46 along c, with a root mean square of 3.90.", "The resistivity times λ is 18.0 × 10⁻¹⁶ Ω m² in the ab plane and 13.0 along c, with a harmonic mean of 15.9.", "The mean plasma frequency is 3.42 eV for the majority spin and 1.88 eV for the minority spin, which add in squares. In these sums the two spins have 0.14 and 0.33 states per eV and atom, with root-mean-square velocities of 6.53 and 2.38 × 10⁵ m/s. With one relaxation time, the current's spin polarisation is 54%, in favour of the majority spin.", "The remaining notes are on the crystal's structure and ground state.", "Another structure of this formula, one from Alexandria in space group R-3m too but with its atoms arranged differently, lies 15 meV per atom below the crystal."]}, "run_times": {"this_property": ["r²SCAN single point with band energies, 9 runs (10 atoms, 800 k-points, spin-polarised): from 14 s (bands at 72 k-points) to 35 s (bands at 512 k-points) on 16 vCPUs (AMD EPYC), summing to 3.5 min.", "BoltzTraP2, band interpolation and Boltzmann transport, 4 runs (10 atoms, 12 bands): from 8 s (168 irreducible k-points) to 18 s (1,175 irreducible k-points) on 4 vCPUs (AMD EPYC), summing to 44 s.", "Together these used 59 vCPU-minutes."]}}